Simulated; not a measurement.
{"film": "amorphous In–Ga oxide (In:Ga = 1:5)", "defect": "an oxygen vacancy", "method": "Plane-wave PAW DFT in our DFT code, at the one k-point (¼, ¼, ¼) and at the film's own fixed lattice. r²SCAN found the structures, with the middle of a smooth cutoff at 330 eV in the searches and then at 540 eV. HSE06, DD-PBE0 and HISS are single points at those structures, at 510 eV. DD-PBE0 has 1/ε∞ = 0.298 of exact exchange, by the film's calculated ε∞, and HISS is a double range-separated hybrid. An even number of electrons was relaxed without spin, and then tested for a lower magnetic state in r²SCAN, but in the hybrids only at saddles with a narrow gap. \"HSE06, relaxed\" is no single point, but has each structure converged again in HSE06. At each charge DFT relaxed starting structures about the site, and for a full shell that stayed there a learned potential proposed more. The lowest form at the site was taken, which needn't be the lowest in the cell. Where hops were searched, it then settled, step by step, into any lower minimum that it reaches with its electrons kept, either over less than 0.2 eV or, if that minimum is no hop away, by a way no higher than its lowest hop. Values are for the settled form unless they say otherwise. A vacancy lies at that O site of the perfect film which is left over when all O are matched to those by the least movement, so it can move while trapped electrons stay on some of the same metals. An ionised one often settles at another site, and its main level then includes that move. Annealing, which wasn't done, would let an ionised one find lower sites and the glass close up further about it, and so raise its levels. A formation energy has the Fermi level at the conduction edge, counts O from ½O₂ and H from ½H₂ at rest, and has Kumagai and Oba's correction for a charge's images. A level (q/q′) is the Fermi level at which those charges tie. Levels are counted from the same method's conduction edge in the perfect cell, with its atoms at rest, so a negative one is in the gap and a positive one in the band. A hop moves an O or H by over 1.5 Å to another site, or changes what an H is bonded to. It keeps any trapped electrons at every minimum and saddle on its way, and in r²SCAN has a barrier back of at least 0.15 eV. Its barrier is r²SCAN's highest saddle over the start, with no zero-point energy or correction for images. Where it has several, those within 0.1 eV of that one were tested too, and some lower ones, as where its prefactor is large. Its rate adds the waiting time over any of them that lengthens the wait by a quarter or more in some method. An untested one may still be the slowest. A rate is along that one way, and counts no time in any minimum but the start. A hop's end may fall further. A single hop may be undone, so these aren't the activation energies of diffusion. Rates are from harmonic transition-state theory with quantum modes and no thermal expansion, times Skodje and Truhlar's tunnelling factor for a parabolic barrier. A prefactor is one saddle's rate divided by exp(−barrier/kT), so it includes the zero-point energy, which the barrier leaves out. Every method's rate has r²SCAN's prefactor, in which any other mode within 15 cm⁻¹ of zero counts as 15. A site that has no such form, as one that traps nothing, has no value. A hop is a site's lowest of its sort in r²SCAN, even where the defect would sooner ionise. A site has no value where none of that sort was converged, and may have none where its search suggests a lower one, so those that have one needn't be typical. Nor has it one in a method in which the hop is shallow, with a filled level at its start or a counted saddle over the conduction edge or within 0.3 eV of it. Two sites of a cell that give the same values, as where they lead to one form, count once. Each quantity is over the sites that have it in all the methods shown, and a method that lacks over a fifth of its sites isn't shown. Sites are grouped by the metals about the vacant site, the hydroxyl's O or the hydride, and for a level about the O that was taken out.", "film's_making": "The film is modelled by 8 cubic, periodic and stoichiometric cells of 180 atoms, with no surface and no hydrogen of their own. A learned potential cooled each from a melt, at 10 K/ps from 1,900 to 700 K, at no pressure. r²SCAN relaxed the cells to zero pressure, though a cube keeps a shear stress of about 1 GPa, and aged them: it put a vacancy (neutral, and +2) or a proton at each O, or a hydride beside each metal atom, relaxed, undid that and relaxed again, and kept any form that was over 0.04 eV lower with no O–O or metal–metal bond. A wider search can still find lower ones. A sputtered or ALD film isn't made so, and its structure may differ.", "known_errors": {"levels": "At 34 sites r²SCAN's search was repeated with twice the effort and another seed. Of their 60 forms, 49 kept their energy within 0.05 eV. Seven came out lower, by up to 0.4 eV (about 30% of r²SCAN's gap), and four higher, by up to 0.75. Forms in five compositions were relaxed again in cells eight times as large, in r²SCAN at the lower cutoff and with no new search. Some bare vacancies then gave their electrons to the band, and fell by 0.4 to 1.5 eV (30% of r²SCAN's gap or more), so the small cell can hold forms that a film wouldn't. They were all three neutral ones whose filled level lay within 0.3 eV of the conduction edge, three of 13 from there to 0.7, and seven of nine at +1 within 0.6, but none of 13 deeper forms. With electrons kept at the defect, 39 levels moved by 0.05 eV (root mean square; 4% of that gap), and 81 formation energies by 0.06, but 20 others, in which more than five atoms move over 0.5 Å, by 0.18 (15%). At the same structures, 16 r²SCAN levels differed in VASP by 0.04 eV, and 40 formation energies by 0.07 (root mean squares; 3 and 5% of the gap). From each method's conduction edge, 29 levels lay on average 0.57 eV higher in r²SCAN than in the RPA with G₀W₀'s edge, and 0.40 higher in HSE06 (19 and 14% of G₀W₀'s gap). DD-PBE0's and HISS's differed from the RPA's by 2 and 5% of it (root mean squares), though their gaps are 17% wider. Where the ionised vacancy barely stays at its site, how far it settles depends on the search. ", "hops": "At 34 sites r²SCAN's search was repeated with twice the effort and another seed. Of their 50 lowest barriers, 37 stayed within 0.05 eV. The rest moved by a median of 24%, and three several-fold, mostly as the defect began in another form. At the full cutoff and with opposite finite differences, 12 hops' r²SCAN prefactors moved by 0.08 of a decade (root mean square; 20%), but the harmonic approximation itself wasn't tested. Converged again in cells eight times as large, in r²SCAN at the lower cutoff, 61 barriers moved by 0.10 eV (root mean square; 12% of their mean), and most where the defect rearranges the film widely. Nine more had saddles whose filled level lay over r²SCAN's conduction edge or within 0.3 eV of it, and at least four of those ionised. Even with their electrons kept at the defect, the nine fell by 25% on average (17% in HSE06 at those structures), and two by over 75%. At the same structures, 31 r²SCAN barriers differed in VASP by 0.05 eV (root mean square; 6%). Against the RPA at the same structures, 36 barriers of defects with H were on average 12% lower in r²SCAN, and 7 to 8% in HSE06 and DD-PBE0, while HISS's scattered by 12%. For 24 of bare vacancies, the root mean square difference was 5% in HSE06 and DD-PBE0, 10% in r²SCAN and 14% in HISS. "}, "lab_check": {"levels": "We found no measured thermodynamic level or formation energy of this defect in an amorphous film, so those and their trends with composition are unchecked. In crystalline ZnO, each method makes the vacancy deep, with no stable +1 charge, as is observed. Its filled level's depth there was 32% (1.0 eV) less than its absorption peak's energy in HSE06, which misses our bar of 0.8 eV, and 9 to 11% less in DD-PBE0 and HISS. With no bar set, 53 neutral vacancies' filled levels in amorphous InGaZnO₄ were compared with the mean optical depths of states in two sorts of transistor, which were put down to vacancies only by comparison with DFT. On average HSE06's were 17 and 31% too shallow, DD-PBE0's 36 and 13% too deep, and HISS's within 15%. HSE06's gap of amorphous InGaZnO₄ is 21% under measured ones, and DD-PBE0's and HISS's are 8 to 9% over.", "hops": "We found no measured barrier or rate that is known to be this defect's, so these values are unchecked. Models of films' anneals and transistors' drift that were built on like calculations have missed their tests against measurements."}, "density_g/cm³": 5.5, "sites": "32 in 8 cells, each chosen at random, apart from its cell's others", "of_which_are_in_a_lower_form_of_their_cell,_to_which_the_defect_led,_and_needn't_be_typical": 2, "mean_gap_eV": {"r²SCAN": 2.01, "HSE06": 3.13, "DD-PBE0": 4.32, "HISS": 4.13, "HSE06, relaxed": 3.16}, "sites_that_trap_no_further_electrons_in_r²SCAN,_which_alone_searched_them": 0, "other_sites_by_their_stable_charge_at_the_conduction_edge,_before_any_hop": {"r²SCAN": {"+2": 25, "0": 7}, "HSE06": {"+2": 19, "0": 13}, "DD-PBE0": {"0": 32}, "HISS": {"0": 29, "+2": 3}, "HSE06, relaxed": {"+2": 18, "0": 13}}, "sites_whose_lowest_way_out_found_in_r²SCAN_is_to_ionise,_by_charge": {"0": 28}, "the level (+2/0) from the conduction edge, in eV": {"sites": 31, "mean": {"r²SCAN": 0.12, "HSE06": -0.1, "DD-PBE0": -0.57, "HISS": -0.42, "HSE06, relaxed": -0.13}, "standard_deviation": {"r²SCAN": 0.39, "HSE06": 0.4, "DD-PBE0": 0.41, "HISS": 0.43, "HSE06, relaxed": 0.4}, "least": {"r²SCAN": -0.85, "HSE06": -1.09, "DD-PBE0": -1.56, "HISS": -1.41, "HSE06, relaxed": -1.13}, "most": {"r²SCAN": 0.64, "HSE06": 0.37, "DD-PBE0": -0.1, "HISS": 0.16, "HSE06, relaxed": 0.35}, "HSE06's_mean_by_the_metals": {"Ga3": "0.07 at 15 sites", "Ga4": "0.20 at 3 sites", "InGa2": "-0.39 at 10 sites"}}, "the level (+2/0) from the conduction edge once each charge has made the most downhill of its lowest few hops, if any, in eV": {"sites": 32, "mean": {"r²SCAN": 0.3, "HSE06": 0.08, "DD-PBE0": -0.39, "HISS": -0.21, "HSE06, relaxed": 0.05}, "standard_deviation": {"r²SCAN": 0.27, "HSE06": 0.27, "DD-PBE0": 0.28, "HISS": 0.3, "HSE06, relaxed": 0.27}, "least": {"r²SCAN": -0.14, "HSE06": -0.32, "DD-PBE0": -0.79, "HISS": -0.65, "HSE06, relaxed": -0.36}, "most": {"r²SCAN": 0.94, "HSE06": 0.77, "DD-PBE0": 0.33, "HISS": 0.58, "HSE06, relaxed": 0.75}, "HSE06's_mean_by_the_metals": {"Ga3": "0.14 at 16 sites", "Ga4": "0.36 at 3 sites", "InGa2": "-0.05 at 10 sites"}}, "the level (+2/0) from the conduction edge with both charges at the chosen site, before any settling elsewhere, in eV": {"sites": 30, "mean": {"r²SCAN": -0.08, "HSE06": -0.31, "DD-PBE0": -0.79, "HISS": -0.65, "HSE06, relaxed": -0.34}, "standard_deviation": {"r²SCAN": 0.45, "HSE06": 0.47, "DD-PBE0": 0.48, "HISS": 0.53, "HSE06, relaxed": 0.47}, "least": {"r²SCAN": -0.85, "HSE06": -1.09, "DD-PBE0": -1.56, "HISS": -1.42, "HSE06, relaxed": -1.13}, "most": {"r²SCAN": 0.59, "HSE06": 0.37, "DD-PBE0": -0.1, "HISS": 0.16, "HSE06, relaxed": 0.35}, "HSE06's_mean_by_the_metals": {"Ga3": "-0.22 at 16 sites", "Ga4": "0.20 at 3 sites", "InGa2": "-0.68 at 8 sites"}}, "the formation energy at charge +2, in eV": {"sites": 31, "mean": {"r²SCAN": 3.79, "HSE06": 4.04, "DD-PBE0": 5.09, "HISS": 5.07, "HSE06, relaxed": 4.11}, "standard_deviation": {"r²SCAN": 0.79, "HSE06": 0.8, "DD-PBE0": 0.81, "HISS": 0.86, "HSE06, relaxed": 0.8}, "least": {"r²SCAN": 2.62, "HSE06": 2.97, "DD-PBE0": 4.0, "HISS": 3.84, "HSE06, relaxed": 3.02}, "most": {"r²SCAN": 5.99, "HSE06": 6.29, "DD-PBE0": 7.34, "HISS": 7.42, "HSE06, relaxed": 6.37}, "HSE06's_mean_by_the_metals": {"Ga3": "3.97 at 14 sites", "Ga4": "3.66 at 3 sites", "InGa2": "4.28 at 10 sites"}}, "the formation energy at charge 0, in eV": {"sites": 32, "mean": {"r²SCAN": 4.04, "HSE06": 3.86, "DD-PBE0": 3.95, "HISS": 4.24, "HSE06, relaxed": 3.85}, "standard_deviation": {"r²SCAN": 0.33, "HSE06": 0.34, "DD-PBE0": 0.35, "HISS": 0.39, "HSE06, relaxed": 0.34}, "least": {"r²SCAN": 3.17, "HSE06": 2.95, "DD-PBE0": 2.98, "HISS": 3.17, "HSE06, relaxed": 2.95}, "most": {"r²SCAN": 4.56, "HSE06": 4.4, "DD-PBE0": 4.5, "HISS": 4.8, "HSE06, relaxed": 4.4}, "HSE06's_mean_by_the_metals": {"Ga3": "3.87 at 16 sites", "Ga4": "4.06 at 3 sites", "InGa2": "3.81 at 10 sites"}}, "the trapped electrons' Kohn–Sham level, where it's the highest filled one, at charge 0, from the conduction edge, in eV": {"sites": 31, "mean": {"r²SCAN": -1.33, "HSE06": -2.01, "DD-PBE0": -3.06, "HISS": -2.63, "HSE06, relaxed": -2.06}, "standard_deviation": {"r²SCAN": 0.35, "HSE06": 0.41, "DD-PBE0": 0.44, "HISS": 0.49, "HSE06, relaxed": 0.38}, "least": {"r²SCAN": -1.95, "HSE06": -2.75, "DD-PBE0": -3.84, "HISS": -3.5, "HSE06, relaxed": -2.75}, "most": {"r²SCAN": -0.42, "HSE06": -0.88, "DD-PBE0": -1.84, "HISS": -1.28, "HSE06, relaxed": -1.03}, "HSE06's_mean_by_the_metals": {"Ga3": "-2.08 at 16 sites", "Ga4": "-1.76 at 3 sites", "InGa2": "-2.07 at 9 sites"}, "note": "It leaves out any site whose level is buried in the valence band in one of these methods, and so may be too shallow."}, "the barrier of the lowest hop found at charge +2 (the vacancy moves), in eV": {"sites": 31, "mean": {"r²SCAN": 0.7, "HSE06": 0.74, "DD-PBE0": 0.76, "HISS": 0.8, "HSE06, relaxed": 0.74}, "standard_deviation": {"r²SCAN": 0.41, "HSE06": 0.44, "DD-PBE0": 0.47, "HISS": 0.52, "HSE06, relaxed": 0.44}, "least": {"r²SCAN": 0.21, "HSE06": 0.22, "DD-PBE0": 0.18, "HISS": 0.06, "HSE06, relaxed": 0.23}, "most": {"r²SCAN": 1.83, "HSE06": 1.94, "DD-PBE0": 2.03, "HISS": 2.15, "HSE06, relaxed": 1.93}, "HSE06's_mean_by_the_metals": {"Ga3": "0.68 at 14 sites", "Ga4": "0.95 at 3 sites", "InGa2": "0.71 at 10 sites"}}, "log10 of the rate per second of the lowest hop found at charge +2 (the vacancy moves), at 100 °C": {"sites": 31, "mean": {"r²SCAN": 3.5, "HSE06": 3.0, "DD-PBE0": 2.7, "HISS": 1.9, "HSE06, relaxed": 3.0}, "standard_deviation": {"r²SCAN": 5.4, "HSE06": 5.8, "DD-PBE0": 6.1, "HISS": 6.8, "HSE06, relaxed": 5.8}}, "log10 of the rate per second of the lowest hop found at charge +2 (the vacancy moves), at 250 °C": {"sites": 31, "mean": {"r²SCAN": 6.2, "HSE06": 5.9, "DD-PBE0": 5.6, "HISS": 5.1, "HSE06, relaxed": 5.8}, "standard_deviation": {"r²SCAN": 3.9, "HSE06": 4.1, "DD-PBE0": 4.3, "HISS": 4.8, "HSE06, relaxed": 4.1}}, "log10 of the rate per second of the lowest hop found at charge +2 (the vacancy moves), at 400 °C": {"sites": 31, "mean": {"r²SCAN": 7.7, "HSE06": 7.4, "DD-PBE0": 7.2, "HISS": 6.8, "HSE06, relaxed": 7.4}, "standard_deviation": {"r²SCAN": 3.0, "HSE06": 3.2, "DD-PBE0": 3.4, "HISS": 3.7, "HSE06, relaxed": 3.2}, "note": "At 1 of the 32 sites the hop is too fast for the theory in some method, and the mean takes its formula's rate all the same, up to kT/h."}, "the barrier of the lowest hop found at charge 0 (the vacancy moves), in eV": {"sites": 16, "mean": {"DD-PBE0": 2.23, "HSE06, relaxed": 2.04}, "standard_deviation": {"DD-PBE0": 0.66, "HSE06, relaxed": 0.61}, "least": {"DD-PBE0": 0.62, "HSE06, relaxed": 0.59}, "most": {"DD-PBE0": 3.23, "HSE06, relaxed": 3.04}, "note": "In r²SCAN the defect would probably ionise first at 15 of them, and the hop is shallow at 12 of them, where a larger cell would probably lower its barrier."}, "log10 of the rate per second of the lowest hop found at charge 0 (the vacancy moves), at 100 °C": {"sites": 16, "mean": {"DD-PBE0": -15.4, "HSE06, relaxed": -12.8}, "standard_deviation": {"DD-PBE0": 8.3, "HSE06, relaxed": 7.8}}, "log10 of the rate per second of the lowest hop found at charge 0 (the vacancy moves), at 250 °C": {"sites": 16, "mean": {"DD-PBE0": -6.9, "HSE06, relaxed": -5.1}, "standard_deviation": {"DD-PBE0": 5.8, "HSE06, relaxed": 5.5}}, "log10 of the rate per second of the lowest hop found at charge 0 (the vacancy moves), at 400 °C": {"sites": 16, "mean": {"DD-PBE0": -2.2, "HSE06, relaxed": -0.7}, "standard_deviation": {"DD-PBE0": 4.5, "HSE06, relaxed": 4.2}}}